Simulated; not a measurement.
{"material": "CaZrO₃/CaHfO₃ on CaZrO₃(001)", "family": "junctions of perovskite oxides", "design": {"substrate": "CaZrO3", "face": "001", "first": "CaZrO3", "second": "CaHfO3"}, "junction": "CaZrO₃/CaHfO₃ on CaZrO₃(001)", "structure": "perovskite", "substrate": "CaZrO₃", "face": "(001)", "method": {"program": "dft", "version": "0.2.0 for most permittivities and relaxations of superlattices", "settings": "PAW at 520 eV. Each layer is relaxed in r²SCAN as a strained bulk crystal. Its band edges are those of a dielectric-dependent hybrid, which is PBE0 with its share of exact exchange set once to the inverse of the layer's electronic permittivity in r²SCAN. r²SCAN adds the shifts from a finer k-mesh and from spin–orbit coupling. The potentials at the atoms of an r²SCAN superlattice line up the two layers, whose middles are held while the interfaces relax, and the barriers are the mean of its two interfaces'."}, "check_against_measurements": {"summary": "The barrier for holes was compared with five measured junctions (Schafranek et al., 2011; Treske et al., 2015; Baniecki et al., 2017; Kim et al., 2019; Hoffmann et al., 2026), which are too few for a verdict. Two of the five are photoemission values that their authors think 0.3 and 0.4 eV too small, and two more junctions were left out since laboratories disagree. Its mean error was 0.58 eV in a value, more than the measured values' mean size of 0.34 eV, and 0.43 eV in a change between two junctions, which beats predicting no change (0.73 eV) only through one of the five. Two barriers calculated as 1.1 eV were measured as 0.16 and 0.30 eV, and one calculated as −0.54 eV as 0.15 eV. HSE06, which hadn't been chosen beforehand, did better on the same five, with 0.37 eV in a value and 0.16 eV in a change. The barrier for electrons did worse than predicting no change, with a mean error of 1.2 eV on six junctions, whose values were derived from valence offsets and gaps, or from tunnelling fits that their authors call underestimates (Kim et al., 2017 and 2019; Cho et al., 2021). Alloys and the gaps are unchecked.", "properties": {"barrier for holes": {"bar": "missed, with too few cases, an error in a change of 0.43 eV, against a bar of 0.35 and 0.73 for predicting no change, and an error in a value of 0.58 eV, against a bar of 0.17", "least_change_taken_as_resolved": "0.75 eV"}}, "failed": {"barrier for electrons": "an error in a change of 0.83 eV, against a bar of 0.13 and 0.27 for predicting no change"}}, "warnings": "An alloy is one small ordered cell, the interfaces are undoped, and the atoms don't vibrate. Whether a layer could be grown, or would relax its strain, separate or take another structure, is untested. Each bulk layer keeps a centre of inversion, so a ferroelectric is calculated unpolarised. The superlattice's free planes can polarise. In five junctions with a titanate, barring their moves in the plane changed the r²SCAN line-up by up to 0.05 eV. Relaxed in the DFT code's r²SCAN, eleven alloys' lattice constants lay from 0.1% below to 0.8% above the interpolated ones, so an alloy's strains can be out by that much. Two B cations in equal amounts are in rock-salt order, whose gap may be far from a random alloy's. The layers share an AO plane at one interface and a BO₂ plane at the other, and the barriers are the mean of the two. Those planes leave no charge even where the cations' valences differ, so any electron gas is left out.", "definitions": "The barrier for electrons is the second layer's conduction edge less the first's, and that for holes is the first's valence edge less the second's. Of the four methods, the last is the result, and the only one that the check against measurements speaks of. The substrate only sets the lattice in the plane. Strain is positive under tension, against a lattice that in an alloy is interpolated linearly between calculated ones.", "barriers_from_the_first_layer_into_the_second_eV": {"r²SCAN": {"electrons": 0.514, "holes": -0.082}, "HSE06": {"electrons": 0.564, "holes": -0.09}, "dielectric-dependent hybrid": {"electrons": 0.601, "holes": -0.03}, "that hybrid with spin–orbit coupling": {"electrons": 0.571, "holes": -0.055}}, "calculated_alignment": "between straddling and staggered, as one barrier is under 0.1 eV", "layers": [{"material": "CaZrO₃", "is_an_ordered_model_of_an_alloy": false, "strains_along_the_cell_vectors_in_the_plane_percent": [0.0, 0.0], "principal_strains_in_the_plane_percent": [-0.0, -0.0], "strain_along_the_growth_percent": -0.02, "mean_bonds_A": {"Zr–O": 2.099}, "mean_B_O_B_angles_degrees": {"in the plane": 146.1, "across the plane": 144.3}, "electronic_permittivity_r2scan": 4.26, "share_of_exact_exchange": 0.235, "orbitals_of_the_edges_r2scan": {"valence": {"O 2p": 0.99, "Zr 4p": 0.01}, "conduction": {"O 2p": 0.031, "Zr 4d": 0.968}}, "gap_eV": {"r²SCAN": 4.497, "HSE06": 5.56, "dielectric-dependent hybrid": 6.168, "that hybrid with spin–orbit coupling": 6.155}, "structure_before_relaxing_A": {"symbols": ["O", "O", "O", "O", "O", "O", "O", "O", "O", "O", "O", "O", "Zr", "Zr", "Zr", "Zr", "Ca", "Ca", "Ca", "Ca"], "cell": [[5.671, 0.0, 0.0], [0.0, 5.671, 0.0], [0.0, 0.0, 8.02]], "positions": [[1.275975, 1.559525, -0.2005], [4.111475, 1.275975, 0.2005], [1.559525, 4.395025, -0.2005], [4.395025, 4.111475, 0.2005], [0.28355, 0.0, 2.005], [2.55195, 2.8355, 2.005], [1.275975, 1.559525, 4.2105], [4.111475, 1.275975, 3.8095], [1.559525, 4.395025, 4.2105], [4.395025, 4.111475, 3.8095], [-0.28355, 0.0, 6.015], [3.11905, 2.8355, 6.015], [0.0, 0.0, 0.0], [2.8355, 2.8355, 0.0], [0.0, 0.0, 4.01], [2.8355, 2.8355, 4.01], [2.8355, 0.0, 2.005], [0.0, 2.8355, 2.005], [2.8355, 0.0, 6.015], [0.0, 2.8355, 6.015]]}, "structure_after_relaxing_A": {"symbols": ["O", "O", "O", "O", "O", "O", "O", "O", "O", "O", "O", "O", "Zr", "Zr", "Zr", "Zr", "Ca", "Ca", "Ca", "Ca"], "cell": [[5.671, 0.0, 0.0], [0.0, 5.671, 0.0], [0.0, 0.0, 8.018091]], "positions": [[1.128148, 1.7058, 7.564826], [3.963648, 1.1297, 0.453265], [1.707352, 4.5413, 7.564826], [4.542852, 3.9652, 0.453265], [0.603674, 0.229431, 2.004523], [2.231826, 3.064931, 2.004523], [1.128148, 1.7058, 4.46231], [3.963648, 1.1297, 3.555781], [1.707352, 4.5413, 4.46231], [4.542852, 3.9652, 3.555781], [5.067326, -0.229431, 6.013568], [3.439174, 2.606069, 6.013568], [0.0, 0.0, -0.0], [2.8355, 2.8355, -0.0], [0.0, 0.0, 4.009045], [2.8355, 2.8355, 4.009045], [2.89674, -0.261351, 2.004523], [-0.06124, 2.574149, 2.004523], [2.77426, 0.261351, 6.013568], [0.06124, 3.096851, 6.013568]]}}, {"material": "CaHfO₃", "is_an_ordered_model_of_an_alloy": false, "strains_along_the_cell_vectors_in_the_plane_percent": [0.53, 0.53], "principal_strains_in_the_plane_percent": [0.53, 0.53], "strain_along_the_growth_percent": -0.33, "mean_bonds_A": {"Hf–O": 2.086}, "mean_B_O_B_angles_degrees": {"in the plane": 147.7, "across the plane": 145.3}, "electronic_permittivity_r2scan": 4.08, "share_of_exact_exchange": 0.245, "orbitals_of_the_edges_r2scan": {"valence": {"O 2p": 0.985, "Hf 5p": 0.007, "Hf 4f": 0.008}, "conduction": {"O 2p": 0.032, "Hf 5d": 0.967}}, "gap_eV": {"r²SCAN": 4.929, "HSE06": 6.034, "dielectric-dependent hybrid": 6.739, "that hybrid with spin–orbit coupling": 6.672}, "structure_before_relaxing_A": {"symbols": ["O", "O", "O", "O", "O", "O", "O", "O", "O", "O", "O", "O", "Hf", "Hf", "Hf", "Hf", "Ca", "Ca", "Ca", "Ca"], "cell": [[5.671, 0.0, 0.0], [0.0, 5.671, 0.0], [0.0, 0.0, 7.951654]], "positions": [[1.275975, 1.559525, -0.198806], [4.111475, 1.275975, 0.198806], [1.559525, 4.395025, -0.198806], [4.395025, 4.111475, 0.198806], [0.283529, 0.0, 1.987913], [2.551971, 2.8355, 1.987913], [1.275975, 1.559525, 4.174633], [4.111475, 1.275975, 3.777021], [1.559525, 4.395025, 4.174633], [4.395025, 4.111475, 3.777021], [-0.283529, 0.0, 5.96374], [3.119029, 2.8355, 5.96374], [0.0, 0.0, 0.0], [2.8355, 2.8355, 0.0], [0.0, 0.0, 3.975827], [2.8355, 2.8355, 3.975827], [2.8355, 0.0, 1.987913], [0.0, 2.8355, 1.987913], [2.8355, 0.0, 5.96374], [0.0, 2.8355, 5.96374]]}, "structure_after_relaxing_A": {"symbols": ["O", "O", "O", "O", "O", "O", "O", "O", "O", "O", "O", "O", "Hf", "Hf", "Hf", "Hf", "Ca", "Ca", "Ca", "Ca"], "cell": [[5.671, 0.0, 0.0], [0.0, 5.671, 0.0], [0.0, 0.0, 7.950921]], "positions": [[1.142556, 1.691822, 7.520401], [3.978056, 1.143678, 0.430519], [1.692944, 4.527322, 7.520401], [4.528444, 3.979178, 0.430519], [0.584294, 0.211159, 1.98773], [2.251206, 3.046659, 1.98773], [1.142556, 1.691822, 4.40598], [3.978056, 1.143678, 3.544941], [1.692944, 4.527322, 4.40598], [4.528444, 3.979178, 3.544941], [5.086706, -0.211159, 5.96319], [3.419794, 2.624341, 5.96319], [0.0, 0.0, -0.0], [2.8355, 2.8355, -0.0], [0.0, -0.0, 3.97546], [2.8355, 2.8355, 3.97546], [2.893577, -0.25295, 1.98773], [-0.058077, 2.58255, 1.98773], [2.777423, 0.25295, 5.96319], [0.058077, 3.08845, 5.96319]]}}], "superlattice": {"thicknesses_A": {"CaHfO₃": 21.9, "CaZrO₃": 26.1}, "atoms_held": [1, 3, 6, 8, 11, 14, 17, 20, 23, 26, 29, 31, 34, 36, 39, 42, 45, 48, 51, 53, 56, 59, 63, 66, 70, 73, 76, 79, 82, 85, 89, 92, 95, 98, 102, 105, 108, 111, 115, 118], "structure_before_relaxing_A": {"symbols": ["O", "O", "O", "O", "O", "O", "O", "O", "O", "O", "O", "O", "O", "O", "O", "O", "O", "O", "O", "O", "O", "O", "O", "O", "O", "O", "O", "O", "O", "O", "O", "O", "O", "Hf", "Hf", "Hf", "Hf", "Hf", "Hf", "Hf", "Hf", "Hf", "Hf", "Hf", "Ca", "Ca", "Ca", "Ca", "Ca", "Ca", "Ca", "Ca", "Ca", "Ca", "Ca", "O", "O", "O", "O", "O", "O", "O", "O", "O", "O", "O", "O", "O", "O", "O", "O", "O", "O", "O", "O", "O", "O", "O", "O", "O", "O", "O", "O", "O", "O", "O", "O", "O", "O", "O", "O", "O", "O", "O", "Zr", "Zr", "Zr", "Zr", "Zr", "Zr", "Zr", "Zr", "Zr", "Zr", "Zr", "Zr", "Zr", "Ca", "Ca", "Ca", "Ca", "Ca", "Ca", "Ca", "Ca", "Ca", "Ca", "Ca", "Ca", "Ca"], "cell": [[5.671, 0.0, 0.0], [0.0, 5.671, 0.0], [0.0, 0.0, 47.923828]], "positions": [[1.142556, 1.691822, 47.493309], [1.142556, 1.691822, 7.520401], [1.142556, 1.691822, 15.471322], [3.978056, 1.143678, 8.38144], [3.978056, 1.143678, 16.332361], [1.692944, 4.527322, 47.493309], [1.692944, 4.527322, 7.520401], [1.692944, 4.527322, 15.471322], [4.528444, 3.979178, 8.38144], [4.528444, 3.979178, 16.332361], [0.584294, 0.211159, 1.98773], [0.584294, 0.211159, 9.938651], [0.584294, 0.211159, 17.889572], [2.251206, 3.046659, 1.98773], [2.251206, 3.046659, 9.938651], [2.251206, 3.046659, 17.889572], [1.142556, 1.691822, 4.40598], [1.142556, 1.691822, 12.356901], [1.142556, 1.691822, 20.307822], [3.978056, 1.143678, 3.544941], [3.978056, 1.143678, 11.495862], [3.978056, 1.143678, 19.446783], [1.692944, 4.527322, 4.40598], [1.692944, 4.527322, 12.356901], [1.692944, 4.527322, 20.307822], [4.528444, 3.979178, 3.544941], [4.528444, 3.979178, 11.495862], [4.528444, 3.979178, 19.446783], [5.086706, 5.459841, 5.96319], [5.086706, 5.459841, 13.914111], [3.419794, 2.624341, 5.96319], [3.419794, 2.624341, 13.914111], [3.419794, 2.624341, 21.865032], [0.0, 0.0, 0.0], [0.0, 0.0, 7.950921], [0.0, 0.0, 15.901842], [2.8355, 2.8355, 7.950921], [2.8355, 2.8355, 15.901842], [0.0, 0.0, 3.97546], [0.0, 0.0, 11.926381], [0.0, 0.0, 19.877302], [2.8355, 2.8355, 3.97546], [2.8355, 2.8355, 11.926381], [2.8355, 2.8355, 19.877302], [2.893577, 5.41805, 1.98773], [2.893577, 5.41805, 9.938651], [2.893577, 5.41805, 17.889572], [5.612923, 2.58255, 1.98773], [5.612923, 2.58255, 9.938651], [5.612923, 2.58255, 17.889572], [2.777423, 0.25295, 5.96319], [2.777423, 0.25295, 13.914111], [0.058077, 3.08845, 5.96319], [0.058077, 3.08845, 13.914111], [0.058077, 3.08845, 21.865032], [1.128148, 1.7058, 23.416291], [1.128148, 1.7058, 31.434382], [1.128148, 1.7058, 39.452473], [3.963648, 1.1297, 24.322821], [3.963648, 1.1297, 32.340912], [3.963648, 1.1297, 40.359003], [3.963648, 1.1297, 0.453265], [1.707352, 4.5413, 23.416291], [1.707352, 4.5413, 31.434382], [1.707352, 4.5413, 39.452473], [4.542852, 3.9652, 24.322821], [4.542852, 3.9652, 32.340912], [4.542852, 3.9652, 40.359003], [4.542852, 3.9652, 0.453265], [0.603674, 0.229431, 25.874079], [0.603674, 0.229431, 33.89217], [0.603674, 0.229431, 41.910261], [2.231826, 3.064931, 25.874079], [2.231826, 3.064931, 33.89217], [2.231826, 3.064931, 41.910261], [1.128148, 1.7058, 28.331866], [1.128148, 1.7058, 36.349957], [1.128148, 1.7058, 44.368048], [3.963648, 1.1297, 27.425337], [3.963648, 1.1297, 35.443428], [3.963648, 1.1297, 43.461519], [1.707352, 4.5413, 28.331866], [1.707352, 4.5413, 36.349957], [1.707352, 4.5413, 44.368048], [4.542852, 3.9652, 27.425337], [4.542852, 3.9652, 35.443428], [4.542852, 3.9652, 43.461519], [5.067326, 5.441569, 21.865033], [5.067326, 5.441569, 29.883124], [5.067326, 5.441569, 37.901215], [5.067326, 5.441569, 45.919306], [3.439174, 2.606069, 29.883124], [3.439174, 2.606069, 37.901215], [3.439174, 2.606069, 45.919306], [0.0, 0.0, 23.869556], [0.0, 0.0, 31.887647], [0.0, 0.0, 39.905738], [2.8355, 2.8355, 23.869556], [2.8355, 2.8355, 31.887647], [2.8355, 2.8355, 39.905738], [2.8355, 2.8355, 0.0], [0.0, 0.0, 27.878601], [0.0, 0.0, 35.896692], [0.0, 0.0, 43.914783], [2.8355, 2.8355, 27.878601], [2.8355, 2.8355, 35.896692], [2.8355, 2.8355, 43.914783], [2.89674, 5.409649, 25.874079], [2.89674, 5.409649, 33.89217], [2.89674, 5.409649, 41.910261], [5.60976, 2.574149, 25.874079], [5.60976, 2.574149, 33.89217], [5.60976, 2.574149, 41.910261], [2.77426, 0.261351, 21.865033], [2.77426, 0.261351, 29.883124], [2.77426, 0.261351, 37.901215], [2.77426, 0.261351, 45.919306], [0.06124, 3.096851, 29.883124], [0.06124, 3.096851, 37.901215], [0.06124, 3.096851, 45.919306]]}, "structure_after_relaxing_A": {"symbols": ["O", "O", "O", "O", "O", "O", "O", "O", "O", "O", "O", "O", "O", "O", "O", "O", "O", "O", "O", "O", "O", "O", "O", "O", "O", "O", "O", "O", "O", "O", "O", "O", "O", "Hf", "Hf", "Hf", "Hf", "Hf", "Hf", "Hf", "Hf", "Hf", "Hf", "Hf", "Ca", "Ca", "Ca", "Ca", "Ca", "Ca", "Ca", "Ca", "Ca", "Ca", "Ca", "O", "O", "O", "O", "O", "O", "O", "O", "O", "O", "O", "O", "O", "O", "O", "O", "O", "O", "O", "O", "O", "O", "O", "O", "O", "O", "O", "O", "O", "O", "O", "O", "O", "O", "O", "O", "O", "O", "O", "Zr", "Zr", "Zr", "Zr", "Zr", "Zr", "Zr", "Zr", "Zr", "Zr", "Zr", "Zr", "Zr", "Ca", "Ca", "Ca", "Ca", "Ca", "Ca", "Ca", "Ca", "Ca", "Ca", "Ca", "Ca", "Ca"], "cell": [[5.671, 0.0, 0.0], [0.0, 5.671, 0.0], [0.0, 0.0, 47.923828]], "positions": [[1.131067, 1.686244, 47.473356], [1.142556, 1.691822, 7.520401], [1.142181, 1.691059, 15.471837], [3.978056, 1.143678, 8.38144], [3.977689, 1.142014, 16.331852], [1.690156, 4.531187, 47.472906], [1.692944, 4.527322, 7.520401], [1.693411, 4.526493, 15.471519], [4.528444, 3.979178, 8.38144], [4.529127, 3.977497, 16.331685], [0.58564, 0.211648, 1.982535], [0.584294, 0.211159, 9.938651], [0.583924, 0.209122, 17.890032], [2.246136, 3.051404, 1.99253], [2.251206, 3.046659, 9.938651], [2.251858, 3.044716, 17.889932], [1.143026, 1.690791, 4.405484], [1.142556, 1.691822, 12.356901], [1.145452, 1.687786, 20.309682], [3.979462, 1.143991, 3.544533], [3.978056, 1.143678, 11.495862], [3.97704, 1.140883, 19.444638], [1.694258, 4.527804, 4.407194], [1.692944, 4.527322, 12.356901], [1.690329, 4.523128, 20.309821], [4.528635, 3.978693, 3.545022], [4.528444, 3.979178, 11.495862], [4.529552, 3.97661, 19.44373], [5.087779, 5.459625, 5.961926], [5.086706, 5.459841, 13.914111], [3.420389, 2.623977, 5.963857], [3.419794, 2.624341, 13.914111], [3.429122, 2.617507, 21.863977], [-0.00259, -0.003192, -0.010339], [0.0, 0.0, 7.950921], [-2.2e-05, -0.001214, 15.901987], [2.8355, 2.8355, 7.950921], [2.835744, 2.834337, 15.902111], [0.001538, -0.001196, 3.972949], [0.0, 0.0, 11.926381], [-0.00118, -0.000978, 19.878437], [2.835811, 2.834999, 3.976949], [2.8355, 2.8355, 11.926381], [2.838177, 2.834298, 19.878435], [2.89313, 5.414695, 1.993411], [2.893577, 5.41805, 9.938651], [2.893006, 5.415475, 17.888523], [5.613722, 2.577298, 1.991666], [5.612923, 2.58255, 9.938651], [5.614422, 2.580028, 17.887849], [2.77855, 0.252809, 5.963708], [2.777423, 0.25295, 13.914111], [0.058028, 3.088656, 5.962845], [0.058077, 3.08845, 13.914111], [0.060236, 3.095066, 21.856823], [1.123963, 1.71421, 23.419061], [1.128148, 1.7058, 31.434382], [1.127863, 1.705482, 39.451822], [3.964287, 1.134488, 24.319972], [3.963648, 1.1297, 32.340912], [3.963647, 1.129756, 40.359266], [3.97337, 1.12312, 0.432003], [1.71163, 4.549505, 23.418261], [1.707352, 4.5413, 31.434382], [1.707315, 4.541416, 39.451792], [4.542177, 3.970297, 24.321156], [4.542852, 3.9652, 32.340912], [4.542217, 3.965137, 40.359685], [4.546622, 3.967778, 0.431481], [0.605039, 0.232732, 25.874635], [0.603674, 0.229431, 33.89217], [0.603651, 0.228658, 41.911249], [2.230832, 3.068531, 25.874811], [2.231826, 3.064931, 33.89217], [2.2295, 3.064314, 41.908769], [1.128992, 1.707267, 28.332533], [1.128148, 1.7058, 36.349957], [1.125474, 1.706305, 44.368088], [3.964712, 1.132983, 27.42411], [3.963648, 1.1297, 35.443428], [3.963248, 1.128883, 43.460967], [1.706767, 4.542691, 28.332936], [1.707352, 4.5413, 36.349957], [1.707226, 4.540814, 44.368757], [4.54236, 3.968403, 27.424442], [4.542852, 3.9652, 35.443428], [4.540509, 3.96599, 43.462705], [5.0775, 5.452786, 21.863887], [5.066897, 5.442254, 29.883037], [5.067326, 5.441569, 37.901215], [5.072401, 5.446105, 45.924929], [3.439756, 2.606597, 29.883066], [3.439174, 2.606069, 37.901215], [3.437205, 2.60595, 45.91386], [0.003149, 0.003788, 23.871143], [0.0, 0.0, 31.887647], [9.9e-05, -0.000313, 39.906288], [2.833791, 2.839091, 23.871179], [2.8355, 2.8355, 31.887647], [2.834998, 2.835226, 39.905196], [2.837648, 2.832511, -0.010933], [0.000268, 0.002304, 27.878941], [0.0, 0.0, 35.896692], [-0.000341, -0.000787, 43.916442], [2.835628, 2.837889, 27.878834], [2.8355, 2.8355, 35.896692], [2.832774, 2.833968, 43.911992], [2.898461, 5.413471, 25.872174], [2.89674, 5.409649, 33.89217], [2.897272, 5.409005, 41.910143], [5.609052, 2.577961, 25.872772], [5.60976, 2.574149, 33.89217], [5.607444, 2.573336, 41.911335], [2.777377, 0.259074, 21.856753], [2.773861, 0.262168, 29.883506], [2.77426, 0.261351, 37.901215], [2.774106, 0.25589, 45.924376], [0.061788, 3.097624, 29.883293], [0.06124, 3.096851, 37.901215], [0.060167, 3.09308, 45.926013]]}}, "run_times": ["r²SCAN relaxation of a strained layer in the DFT code, 4 runs (20 atoms): 23 to 65 s each on 16 vCPUs (AMD EPYC, Intel Xeon).", "r²SCAN bands and permittivity of a strained layer in the DFT code, 2 runs (20 atoms): 131 to 163 s each on 16 vCPUs (AMD EPYC, Intel Xeon).", "r²SCAN, HSE06, dielectric-dependent hybrid and spin–orbit levels of a strained layer in the DFT code, 2 runs (20 atoms): 105 to 248 s each on 16 vCPUs (AMD EPYC).", "r²SCAN relaxation of the superlattice (120 atoms): 218 s on 16 vCPUs (AMD EPYC)."]}